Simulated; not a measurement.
{"material": "amorphous Zr₅₄Si₃₅Hf₁₁ oxide", "nominal_atomic_percent": {"Hf": 3.67, "O": 66.67, "Si": 11.67, "Zr": 18.0}, "how_its_cells_were_made": "The learned potential PET-MAD-S 1.6 cooled 6 melts of about 100 atoms (starting temperature 3700 to 4400 K) at 81 to 96 K/ps, with its pressure corrected to DFT's, to 45% of their starting temperature, and then to 300 K in a few ps. VASP, in r²SCAN+rVV10 without spin, then relaxed each glass's atoms and volume at 0 K. Springs kept the hot anions from pairing. So fast a quench leaves more disorder than a real glass has, and the composition may really crystallise or unmix.", "cell": "Number 1 of 6. One cell's values scatter about the glass's.", "atoms_in_the_cell": {"Hf": 4, "O": 68, "Si": 12, "Zr": 18}, "structure": {"method": "A learned potential's quench, last relaxed in r²SCAN+rVV10 by our DFT code.", "cubic_cell_side_angstrom": 10.787, "positions_angstrom": {"Hf": [[0.42, 7.83, 8.53], [9.92, 8.03, 1.44], [7.23, 4.43, 4.23], [9.93, 2.39, 3.87]], "O": [[6.29, 7.98, 0.91], [3.28, 5.44, 8.66], [0.09, 5.98, 5.29], [2.66, 5.78, 4.79], [8.44, 0.63, 7.24], [8.81, 9.72, 0.72], [2.12, 4.98, 0.27], [8.75, 0.78, 3.63], [3.35, 2.56, 8.53], [3.85, 2.88, 5.85], [10.7, 2.08, 1.96], [0.13, 6.76, 2.66], [7.28, 7.93, 4.95], [4.1, 10.58, 1.17], [7.43, 10.52, 9.68], [4.95, 9.53, 9.79], [9.08, 4.29, 8.11], [6.5, 9.96, 2.71], [7.32, 3.73, 0.37], [4.44, 6.51, 6.47], [0.55, 5.69, 8.82], [0.07, 4.25, 3.23], [7.09, 1.3, 1.24], [5.59, 2.97, 2.3], [8.41, 8.12, 2.76], [6.67, 9.24, 7.55], [4.47, 1.02, 3.6], [2.04, 0.1, 2.95], [5.69, 0.79, 7.31], [9.71, 8.68, 5.57], [4.07, 9.13, 7.27], [6.62, 5.83, 2.58], [2.07, 2.75, 4.03], [2.22, 0.53, 6.74], [7.17, 2.99, 7.65], [7.41, 5.38, 6.37], [1.96, 8.81, 4.34], [2.22, 8.06, 9.42], [0.8, 9.48, 7.36], [5.29, 7.25, 8.75], [3.08, 2.06, 1.65], [8.63, 6.38, 0.73], [8.82, 5.78, 4.11], [10.71, 1.72, 5.57], [10.23, 4.11, 0.18], [4.88, 4.93, 0.34], [7.02, 10.64, 5.23], [10.18, 9.83, 9.22], [4.58, 7.52, 4.04], [5.58, 4.68, 7.94], [1.5, 8.84, 1.47], [5.27, 2.11, 10.41], [2.26, 10.73, 9.79], [9.53, 1.27, 10.15], [9.37, 7.08, 7.91], [7.42, 5.6, 9.28], [10.48, 7.47, 10.37], [6.23, 2.69, 4.78], [1.62, 4.4, 6.75], [3.19, 4.61, 2.41], [8.81, 3.36, 5.32], [5.12, 4.94, 4.49], [0.48, 2.35, 7.95], [10.49, 9.54, 3.02], [3.63, 7.07, 1.09], [1.65, 2.62, 10.48], [8.24, 3.16, 2.85], [1.71, 7.22, 6.84]], "Si": [[7.36, 4.65, 7.88], [6.18, 2.66, 0.82], [9.0, 10.51, 10.09], [4.6, 5.99, 7.99], [4.22, 6.24, 4.9], [1.31, 9.43, 2.99], [3.44, 0.64, 2.42], [7.0, 10.72, 6.86], [1.57, 5.85, 6.0], [3.51, 5.47, 1.02], [5.27, 8.85, 8.3], [10.4, 5.71, 3.72]], "Zr": [[1.83, 2.39, 6.05], [3.33, 1.55, 10.35], [3.08, 8.75, 0.13], [4.1, 3.22, 3.8], [1.43, 3.5, 1.66], [8.68, 9.54, 4.18], [9.49, 5.69, 9.76], [8.77, 6.98, 5.99], [9.23, 2.49, 7.08], [1.78, 4.2, 9.02], [2.41, 9.24, 6.24], [9.1, 2.64, 0.81], [6.72, 1.2, 3.48], [6.44, 10.0, 0.55], [6.66, 5.97, 0.51], [6.36, 7.84, 3.11], [5.1, 2.63, 7.39], [0.83, 0.38, 8.48]]}}, "density": {"method": "The volume that VASP's r²SCAN+rVV10 gave after the learned potential's quench.", "known_error": "It was 4% from the measured density (root mean square) in 45 oxide glasses and dense films.", "g_per_cm3": 5.0}, "thermal_conductivity": {"method": "Calculated by the harmonic theory of Allen and Feldman, in r²SCAN+rVV10 without spin, by our plane-wave PAW DFT code. That relaxed the cell's atoms again at its volume, to 0.003 eV/Å, and found its force constants by perturbation theory, at 500 eV and Γ. They were interpolated to 4×4×4 wavevectors, with the long-ranged forces of the Born charges. A mode's diffusivity sums its couplings to the others by the heat flux, and we gave that sum's delta function a Gaussian's standard deviation of 1.3 meV, which is four spacings of the lower half of the modes. The modes have Bose–Einstein statistics, and the structure is frozen at every temperature. Anharmonicity, the long free paths of sound waves, any electrons' heat and a film's interfaces are left out.", "known_error": "It usually reads low, and it failed its check on films. For about 55 bulk oxide glasses at room temperature, it gave a median 0.8 of the measured value, and 0.65 to 1.1 for eight in ten. About a quarter of those were measured as diffusivities, which we multiplied by our own heat capacities. For 19 oxide and nitride films the median was 0.8 too, but that range was 0.5 to 1.6, and it predicted the changes between one laboratory's films no better than assuming none. In–Zn and In–Ga–Zn oxides read 0.45 to 0.75, and no oxide of Hf or Zr could be checked. Other temperatures are nearly unchecked, and the cold values can be much lower still, as Si₃N₄'s was at 100 K.", "at_300_k_w_per_m_k": 0.821, "along_x_y_and_z_at_300_k_w_per_m_k": [0.846, 0.797, 0.82], "by_temperature_w_per_m_k": {"100 K": 0.397, "150 K": 0.557, "200 K": 0.674, "250 K": 0.759, "300 K": 0.821, "400 K": 0.901, "500 K": 0.949, "600 K": 0.978}}, "dielectric_response": {"method": "Perturbation theory in r²SCAN+rVV10 by our DFT code, on a shifted 2×2×2 mesh, with the ions' part from the harmonic modes at Γ. One soft mode can dominate that part in a cell.", "known_error": "These weren't themselves checked against measurements. In 356 oxide cells both constants were a median 2% above those of a method in VASP, whose static constant erred by about 25% against measured oxides. That one was 1.6 to 1.8 times too high for five of nine films with much La or Zr, and only 0.4 to 0.6 of the four highest measured constants, those of Nb₂O₅, SrTa₂O₆, LaLuO₃ and a bismuth borate.", "electronic_dielectric_constant": 3.83, "static_dielectric_constant": 17.2, "mean_born_charges_e": {"Hf": 5.09, "O": -2.23, "Si": 3.61, "Zr": 4.88}}, "run_times": ["r²SCAN+rVV10 relaxation, perturbation theory with a field and Allen–Feldman sums in our DFT code (102 atoms): 554 s on 16 vCPUs (AMD EPYC)."]}